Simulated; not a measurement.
{"formula": "EuAuIn4", "space_group": "Cmcm", "property": "surface energy and work function", "of": {"face": "(0 1 0)", "termination": "half a plane of In, with In at 1.08 Å beneath it as cut"}, "method": {"name": "r²SCAN on a slab", "program": "dft", "known_error": "In our r²SCAN tests on four faces of Fe and Ni, work functions were 0.25 to 1.0 eV too low, and Fe's mean surface energy matched measurement; other magnets' are untested."}, "notes": ["The slab was started in the crystal's magnetic order, and no other was tried at the face.", "The surface stress is rough: in our test on one face of a metal, it went from 0.8 to 1.9 N/m with the mesh and the thickness.", "The moments are sizes, for each element's outermost atoms, however deep those lie. Each is within a sphere whose radius is about 0.4 of its atom's shortest bond, so a change in that bond at the face changes the value by that alone.", "The cut leaves half of one plane on each side, and a face that ends in a whole plane can have very different values.", "The cut breaks 17.2 Eu–In (3.21 to 3.66 Å) and 17.2 In–In (3.09 to 3.17 Å) bonds per nm², for the two new faces together.", "The slab is bare and stoichiometric. A learned potential (PET-OMat) chose its cut and starting positions, from which r²SCAN relaxed it. A reconstruction may have been missed, and no other thickness was tried.", "The values leave out spin–orbit coupling.", "The remaining notes are on the crystal's structure and ground state.", "r²SCAN puts Eu's filled 4f levels too high, which narrows the gap of a compound of divalent Eu or closes it, and its volume can be 5% too small.", "r²SCAN can choose the wrong magnetic order in a metal."], "values": {"surface_energy_J_per_m2": 0.8, "work_function_eV": 4.14, "tensile_surface_stress_averaged_over_directions_N_per_m": 0.8, "outer_atoms_move_out_from_slab_middle_A": {"In": -0.15}, "moment_within_spheres_of_topmost_atoms_μB": {"Eu": 6.95}, "their_moment_within_spheres_in_the_crystal_μB": {"Eu": 6.87}}, "structure": {"cell": {"a": 4.609, "b": 17.122, "c": 7.577}, "sites": [["Eu", "4c", 0, 0.3758, 0.25], ["Au", "4c", 0, 0.7252, 0.25], ["In", "4a", 0, 0, 0], ["In", "4c", 0, 0.5632, 0.25], ["In", "8f", 0, 0.1792, 0.0485]], "relaxed_in": "r²SCAN", "starting_structure": "a measured one from the Crystallography Open Database", "slab": {"atoms": 48, "thickness_A": 17.1, "surface_cell": {"a": 8.87, "b": 8.87, "gamma": 117.4}}}, "ground_state": {"method": "r²SCAN", "program": "dft", "energy_above_hull_meV_per_atom": 0, "magnetic_order": "antiferromagnetic"}, "notes_on_the_results": {"notes": ["Another cut of this face gives 0.72 J/m², as the mean of its two sides.", "Another cut of this face gives 0.71 J/m², as the mean of its two sides."]}, "run_times": {"this_property": ["The learned potential PET-OMat, first guess at the structure, which DFT may not use (24 atoms): 9 s on 4 vCPUs (AMD EPYC).", "The learned potential PET-OMat, screening and relaxations of candidate slabs, 3 runs (at most 96 atoms): from 78 s (1 face) to 4.7 min (12 faces) on 16 vCPUs, summing to 7.7 min.", "r²SCAN relaxation in a fixed cell, 7 runs (spin-polarised, cell with vacuum): from 7.2 min (48 atoms, 20 k-points, 7 steps) to 15 min (48 atoms, 20 k-points, 6 steps) on 16 vCPUs (Intel Xeon), summing to 75 min.", "r²SCAN single point, 10 runs (spin-polarised): from 2.9 min (48 atoms, 42 k-points, cell with vacuum) to 27 min (24 atoms, 460 k-points) on 16 vCPUs, summing to 98 min.", "Together these used 48 vCPU-hours.", "These runs were for 7 cuts of its faces together."]}}